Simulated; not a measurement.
{"formula": "C2H10F10N2Np2", "space_group": "C2/c", "property": "electric field gradients and quadrupole couplings", "method": {"name": "r²SCAN+rVV10", "program": "dft", "known_error": "In our tests on 74 crystals, none a known magnet or with a U, 83 quadrupole couplings lay typically 10% from the measured ones, but small ones can be far off, and in four salts with nearly degenerate d orbitals Fe's Mössbauer splittings were mostly 1.6 to 3 times too large."}, "notes": ["The gradients are for atoms at rest. Vzz is the tensor's principal value of largest size. A coupling is the size of eQVzz/h, for the isotope's tabulated quadrupole moment Q (Stone, IAEA, INDC(NDS)-0833, 2021). A site's number counts its element's sites in the structure's order.", "Spin–orbit coupling is left out, which can move the gradients at and beside Np. In our tests it moved some heavy elements' by next to nothing, and Bi's in Bi₂Se₃ by over half.", "The gradients are those of the magnetic state, whose order, uneven filling of the orbitals or slight distortion can give a site a gradient or an asymmetry that the structure's symmetry forbids. Where it makes a site's atoms differ, the largest is given. An NQR line leaves out the hyperfine field of that order, which would split it.", "Our tests had no ²H, and no ¹⁴N in a molecule. Where water or a CH₃, NH₃ or NH₄ group turns, a measured coupling is an average, and can be far smaller.", "The remaining notes are on the crystal's structure and ground state.", "A partly filled 5f shell has several states in r²SCAN, and a calculation can end in one that is up to 0.1 eV per atom above the lowest, with another gap and another ranking of the magnetic orders.", "The ground state's moments on neptunium are the spins alone, without the orbital moments that spin–orbit coupling brings. The real moments on neptunium, and their order, may be quite different, or they may vanish.", "r²SCAN puts the filled 5f levels of neptunium too high and the empty ones too low, so the real gap may be much wider than r²SCAN's, as it was by 1.5 to 2 eV in our tests of three dioxides.", "With spin–orbit coupling a gap in r²SCAN+rVV10 is usually too narrow, so it needn't be nearer the real one than the gap without.", "r²SCAN+rVV10 can choose the wrong magnetic order, or give one to a crystal that really has none."], "caution": "Some of these results are doubtful; see the notes after them.", "structure": {"cell": {"a": 15.838, "b": 6.964, "c": 8.74, "beta": 89.89}, "sites": [["N", "8f", 0.0444, 0.2482, 0.4868], ["H", "8f", -0.0011, 0.31, 0.4167], ["H", "8f", 0.0438, 0.1119, 0.8725], ["H", "8f", 0.0617, 0.0158, 0.634], ["H", "8f", 0.0614, 0.3489, 0.5672], ["H", "8f", 0.0972, 0.2177, 0.4223], ["Np", "8f", 0.2197, 0.4157, 0.1674], ["C", "8f", 0.0118, 0.0721, 0.561], ["F", "8f", 0.08, 0.4259, 0.1691], ["F", "8f", 0.1689, 0.1168, 0.2893], ["F", "8f", 0.1757, 0.1787, 0.9977], ["F", "8f", 0.18, 0.2717, 0.7047], ["F", "8f", 0.1976, 0.4515, 0.4279]], "relaxed_in": "r²SCAN+rVV10", "starting_structure": "a measured one from the Crystallography Open Database"}, "values": {"sites": {"N": {"Vzz_1e21_V_per_m2": 2.46, "asymmetry": 0.24, "Vzz_axis": "towards a neighbouring C", "isotope": "14N", "quadrupole_coupling_size_MHz": 1.22, "highest_NQR_line_MHz": 0.986}, "H1": {"Vzz_1e21_V_per_m2": 2.46, "asymmetry": 0.04, "isotope": "2H", "quadrupole_coupling_size_MHz": 0.17, "highest_NQR_line_MHz": 0.13}, "H2": {"Vzz_1e21_V_per_m2": 2.63, "asymmetry": 0.08, "isotope": "2H", "quadrupole_coupling_size_MHz": 0.182, "highest_NQR_line_MHz": 0.14}, "H3": {"Vzz_1e21_V_per_m2": 2.58, "asymmetry": 0.07, "isotope": "2H", "quadrupole_coupling_size_MHz": 0.178, "highest_NQR_line_MHz": 0.137}, "H4": {"Vzz_1e21_V_per_m2": 2.81, "asymmetry": 0.04, "isotope": "2H", "quadrupole_coupling_size_MHz": 0.194, "highest_NQR_line_MHz": 0.148}, "H5": {"Vzz_1e21_V_per_m2": 2.75, "asymmetry": 0.04, "isotope": "2H", "quadrupole_coupling_size_MHz": 0.19, "highest_NQR_line_MHz": 0.145}, "Np": {"Vzz_1e21_V_per_m2": null}, "C": {"Vzz_1e21_V_per_m2": 3.62, "asymmetry": 0.37}, "F1": {"Vzz_1e21_V_per_m2": 3.57, "asymmetry": 0.4}, "F2": {"Vzz_1e21_V_per_m2": -4.31, "asymmetry": 0.63}, "F3": {"Vzz_1e21_V_per_m2": -5.07, "asymmetry": 0.98}, "F4": {"Vzz_1e21_V_per_m2": -5.15, "asymmetry": 0.9}, "F5": {"Vzz_1e21_V_per_m2": 6.76, "asymmetry": 0.37}}}, "ground_state": {"method": "r²SCAN+rVV10", "program": "dft", "energy_above_hull_meV_per_atom": 31, "magnetic_order": "ferromagnetic", "kind_of_order_is_decided_in_this_method": false}, "notes_on_the_results": {"notes": ["In 10²¹ V/m², Vzz comes out as +16.1 (asymmetry 0.86) at Np. That isn't given as a value, since the f shell may be partly filled, and this calculation can't be relied on for which of its orbitals are filled.", "By Löwdin's projections, N's p orbital along the axis of Vzz holds 1.26 electrons, and the two across it 1.42 each on average. These counts move charge from anions to cations, so they compare only between sites with like neighbours, and to about 0.03 electron. In our tests an imbalance of under 0.2 electron followed the gradient poorly.", "Where the asymmetry is near 1, Vzz's sign and axis say little.", "The remaining notes are on the crystal's structure and ground state.", "The magnetic order is undecided, since the lowest states are too close to rank with confidence."]}, "run_times": {"this_property": ["r²SCAN+rVV10 single point with electric field gradients (52 atoms, 100 k-points, spin-polarised): 2.0 min on 16 vCPUs (AMD EPYC).", "r²SCAN+rVV10 single point (52 atoms, 100 k-points, spin-polarised): 2.6 min on 16 vCPUs (AMD EPYC).", "Together these used 74 vCPU-minutes."]}}